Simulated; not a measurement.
{"molecule": "SnH2(NH2)2", "what": "The cross section and rate for the ionisation of diamidodihydridotin by electrons, with its polarisability, in the gas", "formula": "H6N2Sn", "ligands": {"NH2": "amido"}, "about": "Each species is calculated as one molecule in vacuum, in its lowest form found. Molecules are chosen to fill series, and some have never been made.", "series": ["The ions of MH2(NH2)2, in the gas", "The ions of Sn(NH2)2X2, in the gas", "The ions of SnH2X2, in the gas", "The ions of SnHₙ(NH2)2, in the gas", "The ions of SnH₄₋ₙ(NH2)ₙ, in the gas", "The ions of SnH2(NH2)ₙ, in the gas"], "method": {"structure": "The lowest form found of the neutral, a singlet, from starts that the learned potential OrbMol-v2 proposed. It was relaxed in ωB97X-D3(BJ), in PySCF.", "cross_section": "The binary-encounter-Bethe (BEB) model of Kim and Rudd (Phys. Rev. A 50, 3954), a formula with no fitted constant, on the binding and kinetic energies of Hartree–Fock orbitals from PySCF 2.15.1. Those are in def2-TZVP. The level with the largest share (99%) of the orbital that ωB97X-D3(BJ)'s ion lacks is moved to ωB97M-V's vertical ionisation energy, as is any that lies above that, and the others keep Hartree–Fock's energies, which are often too deep. The rates depend strongly on those levels, so they're rougher than the peak. It's the total over all the ions that a collision gives, but leaves out excitation followed by autoionisation. Orbitals of like energies are listed together. Atoms beyond Ne have that basis uncontracted, and SBKJC core potentials, after Huo and Kim (Chem. Phys. Lett. 319, 576). Ionisation from those cores is left out.", "on_G₀W₀'s_levels": "The same sum, on ωB97X-D3(BJ)'s orbitals in that basis, with their binding energies from PySCF's G₀W₀ (density-fitted, by analytic continuation), and with no level moved. Each estimates a band of the photoelectron spectrum, without spin–orbit coupling, though beyond about 20 eV a real band often breaks up into satellites. Levels that DFT puts deeper than 40 eV only keep DFT's energies, and are marked so. A level's make-up is Löwdin's, in the free atoms' orbitals.", "dipole_and_polarisability": "ωB97M-V without its VV10 term, in PySCF, with all electrons in x2c-TZVPPall and diffuse functions. The polarisability is the electronic part alone, from the dipole in small static fields."}, "checks_against_measurements": ["On 13 measured peak cross sections of main-group molecules (etchants, CO2 and halides of Si, Ga, Ge and Sn), BEB on Hartree–Fock's levels is off by a mean of 1.54 Å² (20.6%), and it misses the limits that were set beforehand (20% in values, 50% in their differences, and 85% of those with the right sign). Its mean signed error is -9.8%, and its largest is 3.71 Å². Its differences between related molecules are 38% off, and 10 of the 11 that are clearly not zero have the right sign. On those 13, BEB on G₀W₀'s levels is off by 22.7%, and misses the limits too. On 7 more (alcohols, oxides of nitrogen and C2H2), which are too few to judge, the two are off by 12.5% and 20.6%, or 16.1% and 19.5% with a rough value for SiMe4.", "The rates, and the cross sections away from the peak, aren't checked.", "On 240 measured photoelectron bands up to 20 eV, of 50 small closed-shell molecules with no metal (matched in order), G₀W₀ is off by a mean of 0.24 eV (1.6%) and at most 1.0 eV, which passes the limit of 3% that was set beforehand. On 58 measured first bands of closed shells, many with heavy atoms, G₀W₀ is off by a mean of 0.15 eV (1.3%) and at most 0.5 eV, which passes the limit of 3% that was set beforehand. Radicals' aren't checked.", "On 16 measured polarisabilities (of hydrides, halides, three metallocenes and OsO4), ωB97M-V is off by a mean of 0.31 Å³ (3.6%), which passes the limit of 6% that was set beforehand, as do its trends. It had no case like this one, so this counts as unchecked."], "vertical_ionisation_energy_eV": {"ωB97M-V": 9.14, "PBE0-D3(BJ)": 8.77, "r²SCAN-D4": 8.58, "B2GP-PLYP-D3(BJ)": 9.01, "CCSD(T)": 9.11}, "Hartree–Fock_orbitals_[binding_eV,kinetic_eV,electrons]": [[10.2, 41.9, 2, "moved to the ionisation energy"], [11.6, 38.6, 2], [12.3, 13.7, 2], [12.6, 25.4, 2], [14.3, 35.6, 2], [17.1, 34.3, 4], [18.2, 17.4, 2], [30.0, 48.0, 4], [422.5, 601.9, 4]], "BEB_cross_section_Å²": {"10 eV": 0.119, "12 eV": 0.439, "15 eV": 1.61, "20 eV": 3.81, "30 eV": 6.9, "50 eV": 9.28, "70 eV": 9.68, "100 eV": 9.31, "200 eV": 7.25, "500 eV": 4.19, "1000 eV": 2.52}, "its_peak": {"eV": 70, "Å²": 9.68}, "BEB_rate_coefficient_for_Maxwellian_electrons_m³_per_s": {"kT = 2 eV": {"value": 2.8e-16, "with_the_methods'_highest_and_lowest_ionisation_energies": [2.8e-16, 3.6e-16]}, "kT = 3 eV": {"value": 2.2e-15, "with_the_methods'_highest_and_lowest_ionisation_energies": [2.2e-15, 2.5e-15]}, "kT = 5 eV": {"value": 1.4e-14, "with_the_methods'_highest_and_lowest_ionisation_energies": [1.4e-14, 1.5e-14]}, "kT = 10 eV": {"value": 7e-14, "with_the_methods'_highest_and_lowest_ionisation_energies": [7e-14, 7.3e-14]}}, "on_G₀W₀'s_levels": {"G₀W₀_levels_[binding_eV,kinetic_eV,electrons,make-up]": [[9.3, 43.2, 2, "98% N 2p"], [10.5, 39.6, 2, "86% N 2p"], [12.0, 14.4, 2, "64% H 1s, 31% Sn 5p"], [12.1, 26.4, 2, "40% N 2p, 34% H 1s"], [13.4, 36.3, 2, "73% N 2p"], [16.2, 34.8, 4, "64% N 2p, 32% H 1s"], [17.1, 16.9, 2, "40% Sn 5s, 30% N 2p"], [26.1, 48.6, 4, "62% N 2s, 29% H 1s"], [391.3, 601.5, 4, "100% N 1s", "DFT's"]], "BEB_cross_section_Å²": {"10 eV": 0.0919, "12 eV": 0.525, "15 eV": 1.94, "20 eV": 4.4, "30 eV": 7.71, "50 eV": 10.2, "70 eV": 10.5, "100 eV": 10.1, "200 eV": 7.79, "500 eV": 4.49, "1000 eV": 2.7}, "its_peak": {"eV": 68, "Å²": 10.5}, "BEB_rate_coefficient_for_Maxwellian_electrons_m³_per_s": {"kT = 2 eV": 3.2e-16, "kT = 3 eV": 2.5e-15, "kT = 5 eV": 1.6e-14, "kT = 10 eV": 7.9e-14}, "agreement": "Its first level, at 9.29 eV, is 2% above ωB97M-V's vertical ionisation energy. Its peak is 9% above that on Hartree–Fock's levels, and its rate at kT = 3 eV is 17% above theirs."}, "in_ωB97M-V": {"dipole_moment_D": 1.52, "mean_polarisability_Å³": 8.84}, "atoms_in_ωB97X-D3(BJ)_Å": "Sn 0.000 0.000 0.000; H 0.391 0.710 -1.491; H -0.525 1.057 1.220; N 1.707 -0.849 0.685; H 2.159 -1.488 0.044; H 1.632 -1.306 1.584; N -1.547 -1.257 -0.364; H -1.385 -1.942 -1.091; H -1.912 -1.738 0.447", "run_times": ["ωB97X-D3(BJ) relaxations of a neutral species, with its vibrations, and its single points in four functionals and with spin–orbit coupling, and its ions at that structure, its Hartree–Fock orbitals and its dipole in small fields, in PySCF (9 atoms): 481 s on 4 vCPUs (AMD EPYC).", "ωB97X-D3(BJ) single points of a neutral and its cation, with the neutral's Hartree–Fock orbitals and G0W0 levels, in PySCF (9 atoms): 32 s on 4 vCPUs (Intel Xeon)."]}